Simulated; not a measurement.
{"formula": "RhPd2Pt3", "space_group": "P4/mmm", "property": "magnetic ground state among collinear orders", "method": {"name": "r²SCAN", "program": "dft", "known_error": "On metals with no moment on V to Ni or in an f shell in our tests, it told rightly whether a magnet has a net moment or is an antiferromagnet in 4 of 7, gave moments to 7 of 18 that have no magnetic order, and made weak magnets' moments several times too large. Its competing phases and elements may have used any of our builds. Put on one zero, their energies agreed within 0.13 meV per atom in nine of ten, but about one magnetic run in fifty ended in another state."}, "notes": ["The moments are spins alone, and a site's is that within a sphere whose radius is about 0.4 of its atom's shortest bond.", "A label such as Pt1 counts that element's sites, in the structure's order.", "The values with spin–orbit coupling rest on a further run, with no atom moved and the spins started along c. All the others leave it out.", "The magnetic orders were compared without spin–orbit coupling, which is strong on Rh, and can change which is lowest.", "r²SCAN can give a metal moments that are too large, or that the real one lacks, and can choose the wrong order."], "caution": "Some of these results are doubtful; see the notes after them.", "values": {"magnetic_order": "ferromagnetic", "kind_of_order_is_decided_in_this_method": false, "net_moment_μB_per_formula_unit": 2.61, "magnetisation_T": 0.34, "site_moments_μB": {"Rh": 1.07, "Pd": 0.29, "Pt1": 0.23, "Pt2": 0.41}, "spin_polarisation_at_fermi_level_percent": -7, "with_spin_orbit": {"sizes_of_spin_moments_μB": {"Rh": 0.93, "Pd": 0.21, "Pt": {"from": 0.13, "to": 0.34}}, "net_spin_moment_μB_per_formula_unit": 2.1}, "without_it_on_the_same_k_points": {"sizes_of_spin_moments_μB": {"Rh": 1.19, "Pd": 0.36, "Pt": {"from": 0.3, "to": 0.46}}, "net_spin_moment_μB_per_formula_unit": 3.05}, "list_of_orders": [{"order": "parallel spins", "energy_meV_per_magnetic_atom": 0}, {"order": "spins opposed in all of the Pt2–Pt2 pairs at 7.99 Å", "energy_meV_per_magnetic_atom": 4.2}, {"order": "no moments", "energy_meV_per_magnetic_atom": 42}]}, "structure": {"cell": {"a": 2.753, "c": 11.837}, "sites": [["Rh", "1a", 0, 0, 0], ["Pd", "2g", 0, 0, 0.3316], ["Pt", "1d", 0.5, 0.5, 0.5], ["Pt", "2h", 0.5, 0.5, 0.1621]], "relaxed_in": "r²SCAN", "starting_structure": "a calculated one from the Alexandria database"}, "ground_state": {"method": "r²SCAN", "program": "dft", "energy_above_hull_meV_per_atom": 1}, "notes_on_the_results": {"notes": ["By their coarse meshes of k-points, the list's energies can be several meV off.", "The polarisation is averaged over about 0.1 eV, and is negative since it favours the minority spin.", "The magnetic order is undecided, since the lowest states are too close to rank with confidence. One of them has opposed spins and no net moment, and the values are for another.", "This is the lowest state found from 16 collinear starts. The list's distances and energies, per Rh, are from rougher runs with fewer k-points, on the structure relaxed from parallel spins. With the full k-points, and relaxed only where that promised a gain, the best other state lies 3.6 meV per Rh higher."]}}